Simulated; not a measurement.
{"formula": "Bi3SnSe6", "space_group": "P2_1/m", "property": "relaxed structure and formation energy", "method": {"name": "r²SCAN+rVV10", "program": "dft", "known_error": "On layered crystals in our tests, it missed measured formation enthalpies by 0.08 eV per atom and volumes by 1.9% on average. Its competing phases and elements may have used any of our builds. Put on one zero, their energies agreed within 0.13 meV per atom in nine of ten, but about one magnetic run in fifty ended in another state."}, "notes": ["The hull is built from a list of measured and predicted phases of these elements, in the same method. Most of those were relaxed by a learned potential and then loosely by DFT, which in a few left the potential's cell as it was.", "Without spin–orbit coupling, which lowers free atoms of Tl, Pb, Bi and Po, the cohesive energy is too high.", "The states at the Fermi level are averaged over about 0.1 eV.", "A label such as Bi1 counts that element's sites, in the structure's order.", "The formation energy is relative to rhombohedral Bi, grey Sn and trigonal Se.", "Our list of phases has no other structure of this formula, so none was compared."], "values": {"formation_energy_eV_per_atom": -0.364, "energy_above_hull_meV_per_atom": 79, "cohesive_energy_eV_per_atom": 3.1, "band_gap_eV": 0.0, "states_at_fermi_level_per_eV_per_atom": 0.3, "unenhanced_sommerfeld_coefficient_mJ_per_K2_per_mol_of_atoms": 0.71, "density_g_per_cm3": 6.95, "volume_Å3_per_atom": 29.15, "magnetic_order": "none", "formation_energy_with_spin_orbit_eV_per_atom": -0.286, "band_gap_with_spin_orbit_eV": 0.0, "states_at_fermi_level_with_spin_orbit_per_eV_per_atom": 0.33, "dimensions_of_bonding": 2, "is_polar": false, "nearest_neighbours_Å": {"Sn–Se": 2.68, "Bi–Se": 2.74}, "neighbours": {"Bi1": "7 Se (3 at 2.74 to 2.79 and 4 at 3.27 to 3.53 Å)", "Bi2 and Bi3": "6 Se at 2.85 to 3.02 Å [BiSe₆ octahedron, angles 84 to 96°]", "Sn": "5 Se (1 at 2.68, 2 at 2.73 and 2 at 3.02 Å)", "Se1": "2 Sn at 2.73 Å (95° apart) and 2 Bi at 3.27 Å", "Se2": "3 Bi (1 at 2.74 and 2 at 2.93 Å)", "Se3": "3 Bi (1 at 2.89 and 2 at 3.02 Å) and 2 Sn at 3.02 Å", "Se4": "4 Bi (1 at 2.91, 2 at 2.95 and 1 at 2.97 Å)", "Se5": "1 Sn at 2.68 Å and 3 Bi (2 at 2.85 and 1 at 3.42 Å)", "Se6": "4 Bi (2 at 2.79, 1 at 2.95 and 1 at 3.53 Å)"}, "shortest_distances_of_other_pairs_Å": {"Bi–Sn": 3.87}, "lowest_mixture_of_other_formulas": [{"formula": "Bi2Se3", "space_group": "R-3m", "share_of_atoms": 0.75, "formation_energy_eV_per_atom": -0.439, "structure_is_from": "the Materials Project"}, {"formula": "SnSe2", "space_group": "P-3m1", "share_of_atoms": 0.15, "formation_energy_eV_per_atom": -0.443, "structure_is_from": "the Materials Project"}, {"formula": "SnSe", "space_group": "Pnma", "share_of_atoms": 0.1, "formation_energy_eV_per_atom": -0.478, "structure_is_from": "the Materials Project"}], "energy_above_that_mixture_meV_per_atom": 79}, "structure": {"cell": {"a": 12.259, "b": 4.028, "c": 12.46, "beta": 108.62}, "sites": [["Bi", "2e", 0.0414, 0.25, 0.3283], ["Bi", "2e", 0.4253, 0.25, 0.8452], ["Bi", "2e", 0.6569, 0.25, 0.5673], ["Sn", "2e", 0.8056, 0.25, 0.0354], ["Se", "2e", 0.038, 0.25, 0.8901], ["Se", "2e", 0.2334, 0.25, 0.2616], ["Se", "2e", 0.3838, 0.25, 0.0612], ["Se", "2e", 0.4374, 0.25, 0.6107], ["Se", "2e", 0.7476, 0.25, 0.2251], ["Se", "2e", 0.8735, 0.25, 0.5115]], "relaxed_in": "r²SCAN+rVV10", "before_relaxation": {"source": "a calculated one from the Alexandria database", "space_group": "P2_1/m", "cell": {"a": 11.84, "b": 4.136, "c": 12.866, "beta": 106.06}, "sites": [["Bi", "2e", 0.0442, 0.25, 0.3258], ["Bi", "2e", 0.4244, 0.25, 0.8522], ["Bi", "2e", 0.6511, 0.25, 0.5596], ["Sn", "2e", 0.8298, 0.25, 0.0306], ["Se", "2e", 0.0079, 0.25, 0.8787], ["Se", "2e", 0.2557, 0.25, 0.2755], ["Se", "2e", 0.3754, 0.25, 0.0563], ["Se", "2e", 0.4257, 0.25, 0.6091], ["Se", "2e", 0.7484, 0.25, 0.2156], ["Se", "2e", 0.8835, 0.25, 0.5198]]}}, "notes_on_the_results": {"notes": ["DFT reaches this structure both by itself and after a learned potential has taken the relaxation's first steps. No distortion of lower symmetry was looked for, except any that an order of spins or orbitals brings, so the crystal may be unstable against one.", "The values with spin–orbit coupling rest on a further run, with no atom moved. All the others leave it out. In our tests on four compounds of Pb, formation energies lay 0.12 eV per atom below measured enthalpies on average without the coupling, and 0.03 below with it. The coupling's change in the states at the Fermi level is only rough, above all near a band's edge, since its tetrahedra aren't corrected for the bands' curvature.", "Through its 7 Se, Bi1 shares a face with 1 Sn, edges with 6 Bi, and corners with 3 Bi and 2 Sn. Through its 6 Se, Bi2 shares edges with 4 Bi and 3 Sn, and corners with 5 Bi (Bi–Se–Bi 121 to 135°) and 2 Sn. Through its 6 Se, Bi3 shares edges with 6 Bi, and corners with 4 Bi (Bi–Se–Bi 121 to 155°). Through its 5 Se, Sn shares a face with 1 Bi, edges with 3 Bi and 2 Sn, and corners with 4 Bi.", "The strongest bonds, judged by their lengths, form layers, and the shortest contact between those is Bi–Se at 3.27 Å. The longer bonds between the layers would make it count as three-dimensional if all were about 0.1 Å shorter, so calling it layered says little about how firmly the layers hold.", "No moments survive from a start with parallel spins."]}, "run_times": {"relaxation_and_ground_state": ["The learned potential PET-MAD, first guess at the structure, which DFT may not use (20 atoms): 9 s on 4 vCPUs (Intel Xeon).", "r²SCAN+rVV10 single point, 4 runs (20 atoms): from 12 s (56 k-points, light settings) to 28 s (18 k-points, spin-polarised) on 16 vCPUs (AMD EPYC), summing to 75 s.", "r²SCAN+rVV10 relaxation, 5 runs (20 atoms): from 22 s (36 k-points, 5 steps) to 2.4 min (72 k-points, 13 steps) on 16 vCPUs (AMD EPYC), summing to 5.8 min.", "r²SCAN+rVV10 single point with band energies (20 atoms, 90 k-points, bands at 148 k-points): 61 s on 16 vCPUs (AMD EPYC).", "r²SCAN+rVV10 single point with density of states (20 atoms, 36 k-points, 288-point k-mesh for the density of states): 26 s on 16 vCPUs (AMD EPYC).", "r²SCAN+rVV10+SOC single point with density of states (20 atoms, 36 k-points, 288-point k-mesh for the density of states): 82 s on 16 vCPUs (AMD EPYC).", "Together these used 2.7 vCPU-hours."]}}